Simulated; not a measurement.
{"formula": "KCuGaF6", "space_group": "P2_1/c", "property": "magnetic ground state among collinear orders", "method": {"name": "r²SCAN", "program": "dft", "known_error": "On insulators without a U in our tests, it told rightly whether a magnet has a net moment or is an antiferromagnet in 124 of 135, missed measured ordered moments by 0.4 μB on average, and gave an order to 9 of 22 that really have none. Its competing phases and elements may have used any of our builds. Put on one zero, their energies agreed within 0.13 meV per atom in nine of ten, but about one magnetic run in fifty ended in another state."}, "notes": ["The moments are spins alone, and a site's is that within a sphere whose radius is about 0.4 of its atom's shortest bond.", "A label such as F2 counts that element's sites, in the structure's order."], "caution": "Some of these results are doubtful; see the notes after them.", "structure": {"cell": {"a": 7.294, "b": 9.879, "c": 6.697, "beta": 93.62}, "sites": [["K", "4e", 0.2406, 0.1147, 0.5004], ["Cu", "4e", 0.255, 0.7343, 0.8211], ["Ga", "2a", 0, 0, 0], ["Ga", "2b", 0.5, 0, 0], ["F", "4e", 0.0253, 0.1642, 0.1323], ["F", "4e", 0.0751, 0.5897, 0.7417], ["F", "4e", 0.2457, 0.0188, 0.9148], ["F", "4e", 0.2449, 0.6657, 0.0817], ["F", "4e", 0.445, 0.5566, 0.7533], ["F", "4e", 0.4918, 0.6819, 0.4064]], "relaxed_in": "r²SCAN", "starting_structure": "a measured one from the Crystallography Open Database"}, "values": {"magnetic_order": "antiferromagnetic", "kind_of_order_is_decided_in_this_method": true, "net_moment_μB_per_formula_unit": 0.0, "site_moments_μB": {"Cu": [0.76, -0.76], "F2": [0.03, -0.03], "F6": [0.05, -0.05]}, "list_of_orders": [{"order": "the ground state's order (spins opposed in all of the Cu–Cu pairs at 3.36 Å and 1/5 at 6.22 Å)", "energy_meV_per_magnetic_atom": -9.9}, {"order": "spins opposed in all of the Cu–Cu pairs at 3.36 Å and 2/5 at 6.22 Å", "energy_meV_per_magnetic_atom": -9.9}, {"order": "spins opposed in all of the Cu–Cu pairs at 3.36 Å and 3/5 at 6.22 Å", "energy_meV_per_magnetic_atom": -9.9}, {"order": "spins opposed in all of the Cu–Cu pairs at 3.36 Å and 4/5 at 6.22 Å", "energy_meV_per_magnetic_atom": -9.8}, {"order": "parallel spins", "energy_meV_per_magnetic_atom": 0}]}, "ground_state": {"method": "r²SCAN", "program": "dft", "energy_above_hull_meV_per_atom": 0}, "notes_on_the_results": {"notes": ["By their coarse meshes of k-points, the list's energies can be several meV off.", "Spins are opposed in all of the Cu–Cu pairs at 3.36 Å. The spins form (001) layers 0.9 to 2.4 Å apart, two up and two down.", "This is the lowest state found from 15 collinear starts. The list's distances and energies, per Cu, are from rougher runs with fewer k-points, on the structure relaxed from parallel spins. With the full k-points, and relaxed only where that promised a gain, this state lies 9.9 meV per Cu below parallel spins. Relaxing this order promised next to no gain, so its structure is the one to which the parallel start relaxed. The list leaves out further states, from −4.9 up.", "Without a U, the gap in r²SCAN of a compound with moments on an open d shell can be several times too narrow."]}}